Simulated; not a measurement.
{"formula": "CsCl", "space_group": "Pm-3m", "property": "the optical frequencies, with the atoms that move in each", "method": {"name": "lattice dynamics at Γ, starting from the crystal as relaxed in optB86b-vdW", "program": "VASP 6.6.1", "run_in": "optB86b-vdW", "as_run": ["VASP calculated the vibrations at Γ from displacements in optB86b-vdW, for the relaxed crystal."], "in_general": "The harmonic frequencies at the zone centre of the primitive cell are calculated in the ground state's own method and magnetic order, for a metal or an insulator. They leave out the longitudinal shift, anharmonicity and the rest of the zone, so they can't show that a crystal is stable. Against 15 or more crystals' measurements, r²SCAN's and HSE06's highest frequency was typically 2 or 3% off, more if soft. Our DFT code gives the force constants, or VASP the forces on displaced atoms, from which our own scripts take them. The scripts impose the crystal's symmetry and the acoustic sum rule, and find the modes."}, "notes": ["VASP calculated the vibrations at Γ from displacements in optB86b-vdW, for the relaxed crystal."], "values": {"lowest_optical_vibration_at_Γ_in_cm⁻¹": 102, "highest_vibration_at_Γ_without_the_longitudinal_shift_in_cm⁻¹": 102}, "structure": {"cell": {"a": 4.089}, "sites": [["Cs", "1a", 0, 0, 0], ["Cl", "1b", 0.5, 0.5, 0.5]], "relaxed_in": "optB86b-vdW", "starting_structure": "a measured one from the Crystallography Open Database"}, "notes_on_the_results": {"notes": ["Optical vibrations at Γ in cm⁻¹: 102 (×3). Its kinetic energy is 79% Cl and 21% Cs. In a polar crystal these are the transverse frequencies.", "Each element's frequency in cm⁻¹, if one of its atoms moved in every primitive cell, all in step, with the other atoms held, as a root mean square over sites and directions: Cs 47 and Cl 91. The root mean square of all the frequencies at Γ, with the three acoustic ones as zero, is 72 cm⁻¹."]}, "run_times": {"this_calculation": ["VASP, optB86b-vdW forces in one displaced cell for Γ phonons, 2 runs (2 atoms, 128 k-points): 20 s to 2.2 min each on 16 vCPUs (AMD EPYC)."]}}